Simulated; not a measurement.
{"formula": "Ba2Au2Sb", "space_group": "C2/m", "property": "electric field gradients and quadrupole couplings", "method": {"name": "r²SCAN+rVV10", "program": "dft", "known_error": "These runs use's own PAW data, which differ from the ground state's."}, "notes": ["The gradients are for atoms at rest. Vzz is the tensor's principal value of largest size. A coupling is the size of eQVzz/h, for the isotope's tabulated quadrupole moment Q (Stone, IAEA, INDC(NDS)-0833, 2021). A site's number counts its element's sites in the structure's order.", "Spin–orbit coupling is left out, which can move the gradients at and beside Au and Sb. In our tests it moved some heavy elements' by next to nothing, and Bi's in Bi₂Se₃ by over half."], "caution": "Some of these results are doubtful; see the notes after them.", "values": {"sites": {"Ba1": {"Vzz_1e21_V_per_m2": 7.97, "asymmetry": 0.28, "isotope": "137Ba", "quadrupole_coupling_size_MHz": 45.5, "highest_NQR_line_MHz": 23.0}, "Ba2": {"Vzz_1e21_V_per_m2": 6.34, "asymmetry": 0.9, "isotope": "137Ba", "quadrupole_coupling_size_MHz": 36.2, "highest_NQR_line_MHz": 20.4}, "Au1": {"Vzz_1e21_V_per_m2": 49.9, "asymmetry": 0.1, "Vzz_axis": "at 90° to its shortest bond (to Au)", "isotope": "197Au", "quadrupole_coupling_size_MHz": 659, "highest_NQR_line_MHz": 330}, "Au2": {"Vzz_1e21_V_per_m2": -25.1, "asymmetry": 0.71, "Vzz_axis": "towards a neighbouring Sb", "isotope": "197Au", "quadrupole_coupling_size_MHz": 332, "highest_NQR_line_MHz": 179}, "Sb": {"Vzz_1e21_V_per_m2": -19.0, "asymmetry": 0.28, "isotope": "121Sb", "quadrupole_coupling_size_MHz": 249, "highest_NQR_line_MHz": 73.5}}}, "structure": {"cell": {"a": 12.198, "b": 4.697, "c": 12.803, "beta": 118.35}, "sites": [["Ba", "4i", 0.0931, 0, 0.3979], ["Ba", "4i", 0.3093, 0, 0.8657], ["Au", "4i", 0.0375, 0, 0.914], ["Au", "4i", 0.3728, 0, 0.3928], ["Sb", "4i", 0.4259, 0, 0.1822]], "relaxed_in": "r²SCAN+rVV10", "starting_structure": "a calculated one from the Alexandria database"}, "ground_state": {"method": "r²SCAN+rVV10", "program": "dft", "energy_above_hull_meV_per_atom": 108, "magnetic_order": "none"}, "notes_on_the_results": {"notes": ["By Löwdin's projections in the DFT code, Au1's d orbitals hold 9.69 electrons, and dxy + dx²−y² − (dxz + dyz)/2 − dz² is −0.03, with z along the axis of Vzz; Au2's d orbitals hold 9.74 electrons, and dxy + dx²−y² − (dxz + dyz)/2 − dz² is +0.02, with z along the axis of Vzz. These counts move charge from anions to cations, so they compare only between sites with like neighbours, and to about 0.03 electron. A positive imbalance makes Vzz more positive, but uneven p orbitals, which aren't counted, often outweigh it.", "The gradient at Au1 and Au2 is less sure than the known error says. Those of linear gold(I) were 11 to 38% too small, and those of square-planar gold(III) up to 1.9 mm/s off, most of all where the measured one is near zero.", "At Ba1, Ba2 and Sb, a coarser mesh of k-points may change the gradient by up to a quarter, or by 0.04 × 10²¹ V/m² where it is small.", "Where the asymmetry is near 1, Vzz's sign and axis say little."]}, "run_times": {"this_property": ["r²SCAN+rVV10 single point with electric field gradients (10 atoms, 1,512 k-points): 78 s on 16 vCPUs (Intel Xeon).", "r²SCAN+rVV10 single point with electric field gradients on a coarser k-mesh as a check (10 atoms, 588 k-points): 4.0 min on 4 vCPUs (Intel Xeon).", "r²SCAN+rVV10 single point (10 atoms, 384 k-points): 23 s on 16 vCPUs (AMD EPYC).", "Together these used 43 vCPU-minutes."]}}